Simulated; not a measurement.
{"material": "amorphous C₃₆Si₂₉H₂₆N₉ at 1.934 g/cm³", "nominal_atomic_percent": {"C": 36.0, "H": 26.0, "N": 9.0, "Si": 29.0}, "how_its_cells_were_made": "Learned potentials (NEPs) cooled 6 melts of about 122 atoms (starting temperature 3500 to 4000 K) at 8.1 to 130 K/ps, at the stated density. Of several coolings of each, the amorphous one of lowest energy was annealed by the learned potential PET-MAD. The amorphous ones were 6 from the NEP fitted to PBEsol. VASP, in r²SCAN+rVV10 without spin, then relaxed each glass's atoms at 0 K. Springs hindered gas molecules from forming while it was hot. The density is an input. So fast a quench leaves far more dangling bonds than a real film has, and the composition may really crystallise or unmix.", "cell": "Number 3 of 6. One cell's values scatter about the glass's.", "atoms_in_the_cell": {"C": 44, "H": 31, "N": 11, "Si": 35}, "structure": {"method": "A learned potential's quench, last relaxed in r²SCAN+rVV10 by our DFT code.", "cubic_cell_side_angstrom": 11.336, "positions_angstrom": {"C": [[5.94, 10.86, 9.13], [7.16, 4.4, 7.81], [6.09, 7.26, 8.1], [6.81, 5.39, 2.27], [7.78, 2.06, 5.79], [4.58, 10.46, 3.03], [1.13, 7.53, 2.73], [9.8, 2.8, 1.76], [8.19, 3.16, 4.81], [10.84, 2.5, 0.66], [2.87, 10.05, 6.11], [3.06, 2.26, 10.62], [4.81, 8.16, 8.26], [3.29, 10.77, 11.1], [1.34, 5.96, 2.86], [3.61, 4.68, 4.4], [3.53, 4.56, 1.19], [5.68, 2.07, 0.77], [7.83, 4.13, 10.96], [7.17, 7.44, 0.49], [1.99, 8.36, 1.71], [0.69, 3.54, 0.6], [4.41, 7.17, 2.7], [8.53, 2.02, 1.98], [0.15, 2.7, 4.42], [6.65, 8.21, 3.68], [3.41, 2.25, 2.45], [4.11, 5.15, 7.53], [5.77, 1.44, 7.56], [6.54, 7.74, 10.47], [3.87, 4.41, 8.69], [5.52, 10.15, 5.75], [1.78, 8.18, 8.68], [2.15, 1.04, 8.17], [6.2, 4.18, 2.87], [6.19, 5.81, 5.27], [1.66, 2.31, 8.13], [3.46, 1.4, 5.31], [0.88, 4.25, 10.52], [4.94, 4.25, 9.78], [3.87, 9.34, 11.25], [1.02, 8.33, 9.99], [6.59, 6.81, 9.48], [5.12, 0.93, 8.99]], "H": [[7.8, 4.12, 5.15], [3.86, 0.12, 0.41], [8.16, 4.81, 7.58], [1.09, 5.32, 10.64], [2.26, 10.86, 0.15], [7.26, 5.84, 5.03], [7.97, 8.16, 0.67], [10.6, 5.9, 1.06], [0.07, 7.72, 2.49], [11.19, 1.48, 0.88], [0.84, 0.32, 3.19], [8.32, 2.11, 8.55], [6.91, 11.08, 9.62], [1.16, 2.65, 7.21], [1.47, 8.75, 7.81], [0.61, 9.34, 10.07], [1.29, 7.97, 3.72], [1.39, 9.26, 1.51], [7.62, 8.05, 4.16], [8.73, 11.05, 7.47], [0.17, 7.65, 10.16], [0.07, 11.09, 6.38], [9.34, 10.62, 1.76], [5.39, 6.11, 0.32], [10.34, 2.4, 11.02], [6.9, 7.86, 7.64], [8.81, 4.09, 10.47], [1.07, 6.45, 6.66], [7.97, 1.41, 10.66], [9.96, 6.01, 5.06], [11.28, 4.2, 9.95]], "N": [[7.59, 10.96, 3.84], [9.77, 0.48, 4.22], [1.58, 5.93, 5.94], [4.04, 7.39, 5.66], [10.51, 5.19, 4.84], [5.86, 1.65, 3.7], [1.22, 3.46, 4.39], [10.15, 3.81, 2.54], [3.19, 6.65, 10.44], [0.62, 0.46, 5.91], [8.09, 10.76, 6.73]], "Si": [[0.14, 4.91, 1.76], [5.41, 2.03, 5.6], [4.86, 3.4, 1.83], [2.52, 2.96, 0.93], [7.21, 2.7, 3.27], [5.26, 7.2, 4.44], [8.81, 0.22, 2.8], [2.28, 0.36, 6.47], [6.25, 7.14, 2.17], [5.91, 5.66, 7.1], [3.97, 10.9, 4.9], [2.95, 2.85, 4.19], [2.28, 3.45, 9.43], [3.81, 8.92, 2.0], [7.3, 2.51, 7.52], [4.21, 8.92, 6.55], [0.08, 0.85, 4.37], [9.88, 3.69, 4.33], [8.33, 0.38, 5.29], [6.73, 4.87, 9.55], [3.25, 5.63, 2.72], [7.71, 5.58, 0.81], [6.2, 9.95, 4.0], [4.22, 5.46, 11.11], [6.38, 10.99, 7.21], [4.81, 0.96, 2.49], [3.27, 5.81, 5.96], [5.42, 4.27, 4.62], [3.27, 0.68, 9.61], [7.49, 2.34, 0.38], [0.87, 5.27, 4.56], [5.28, 9.15, 9.89], [4.91, 2.38, 10.41], [3.26, 7.27, 8.8], [2.44, 8.07, 11.19]]}}, "density": {"method": "It's an input.", "g_per_cm3": 1.93}, "pressure": {"method": "The static pressure at that density, in r²SCAN+rVV10 by our DFT code.", "known_error": "It was within 1.5 GPa of VASP's in 19 films. It depends on the quench, and isn't a prediction of a deposited film's stress.", "gpa": -3.2}, "thermal_conductivity": {"method": "Calculated by the harmonic theory of Allen and Feldman, in r²SCAN+rVV10 without spin, by our plane-wave PAW DFT code. That relaxed the cell's atoms again at its volume, to 0.003 eV/Å, and found its force constants by perturbation theory, at 500 eV and the k-point (¼, ¼, ¼). They were interpolated to 4×4×4 wavevectors, with the long-ranged forces of the Born charges. A mode's diffusivity sums its couplings to the others by the heat flux, and we gave that sum's delta function a Gaussian's standard deviation of 1.8 meV, which is four spacings of the lower half of the modes. The modes have Bose–Einstein statistics, and the structure is frozen at every temperature. Anharmonicity, the long free paths of sound waves, any electrons' heat and a film's interfaces are left out.", "known_error": "It failed its check, and can read far too low. For 17 films of silicon nitride, silicon and carbon at room temperature, it gave a median 0.7 of the measured value, and 0.4 to 1.0 for eight in ten. It told them apart no better than one constant does. Hydrogenated silicon came out at a third of the measured value, and a bulk diamond-like carbon at under a tenth. Three carbon films read 0.8 to 1.5 at room temperature, and 0.4 to 0.9 at 100 K.", "cautions": ["Some of these results are doubtful; see the notes after them."], "at_300_k_w_per_m_k": 0.658, "along_x_y_and_z_at_300_k_w_per_m_k": [0.53, 0.693, 0.75], "by_temperature_w_per_m_k": {"100 K": 0.285, "150 K": 0.426, "200 K": 0.529, "250 K": 0.603, "300 K": 0.658, "400 K": 0.728, "500 K": 0.769, "600 K": 0.795}, "notes_on_the_results": {"cautions": ["In this cell, halving or doubling the Gaussian changes the value at 100 K by 12%."]}}, "dielectric_response": {"method": "Perturbation theory in r²SCAN+rVV10 by our DFT code, on a shifted 2×2×2 mesh, with the ions' part from the harmonic modes at Γ. One soft mode can dominate that part in a cell.", "known_error": "These weren't checked against measurements, and defect levels in a quenched cell's gap can inflate them. In 16 cells the electronic constant was a median 7% above that of a method in VASP, and the static one 11%.", "electronic_dielectric_constant": 4.99, "static_dielectric_constant": 7.48, "mean_born_charges_e": {"C": -1.25, "H": -0.07, "N": -2.08, "Si": 2.29}}, "run_times": ["r²SCAN+rVV10 relaxation, perturbation theory with a field and Allen–Feldman sums in our DFT code (121 atoms): 768 s on 16 vCPUs (AMD EPYC)."]}